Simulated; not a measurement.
{"formula": "Ba2CuSi2O7", "space_group": "P-42_1m", "property": "core-level binding energy in X-ray photoemission", "of": {"line": "Ba 3d5/2"}, "method": {"name": "HSE06 without the valence electrons' spin–orbit coupling, with a core electron taken out of one atom in a supercell of 48 atoms, and the valence electrons relaxed (ΔSCF)", "program": "dft", "known_error": "In our tests without moments, this calculation in HSE06 put 15 measured lines of elements past Ti too low by 0.4 to 2.8 eV, and in our runs it put the 3d lines of Ba and Cs about 5 eV below estimates that add r²SCAN's shift to the metal's measured line, so only differences between one element's crystals should be set against measurements."}, "notes": ["The spins were started in the crystal's antiferromagnetic order.", "Counted from the valence band's top, an energy tells as much of that top as of the atom's charge, and a spectrum that is counted from the Fermi level would lie higher.", "The energies are the calculation's own, with no measured line to set their scale. In the supercell, the DFT code's search for a lower state of the electrons was off. Satellites, vibrations and surfaces are left out.", "The remaining notes are on the crystal's structure and ground state.", "r²SCAN can choose the wrong magnetic order, or give one to a crystal that really has none."], "caution": "The crystal's structure or ground state is in some doubt; see the notes after the results.", "values": {"binding_energy_from_the_valence_band_top_eV": 773.39, "counted_from": "the valence band's top"}, "structure": {"cell": {"a": 8.331, "c": 5.28}, "sites": [["Ba", "4e", 0.1671, 0.6671, 0.4918], ["Cu", "2a", 0, 0, 0], ["Si", "4e", 0.3658, 0.8658, 0.0235], ["O", "2c", 0, 0.5, 0.8716], ["O", "4e", 0.3662, 0.8662, 0.72], ["O", "8f", 0.0788, 0.1974, 0.846]], "relaxed_in": "r²SCAN", "starting_structure": "a measured one from the Crystallography Open Database"}, "ground_state": {"method": "r²SCAN", "program": "dft", "energy_above_hull_meV_per_atom": 25, "magnetic_order": "antiferromagnetic"}, "notes_on_the_results": {"notes": ["The same calculation in plain r²SCAN gives 777.47 eV. Part of that difference is the core's own, and alike in all of the element's crystals.", "The hole leaves the supercell charged. The DFT code adds 0.69 eV for its periodic images, with the electrons' permittivity of 3.1 to 3.5 that it gives in PBEsol+U.", "The remaining notes are on the crystal's structure and ground state.", "Without a U, the gap in r²SCAN of a compound with moments on an open d shell can be several times too narrow."]}, "run_times": {"this_property": ["HSE06 single point (24 atoms, 32 k-points, spin-polarised): 79 s on 16 vCPUs (AMD EPYC).", "PBEsol+U DFPT permittivity and Born charges with their ground state (24 atoms, 54 k-points, further k-points of its own for the field's response, spin-polarised): 58 s on 16 vCPUs (AMD EPYC).", "pydefect, image-charge correction: 1 s on 4 vCPUs (Intel Xeon).", "HSE06 ΔSCF core-level binding energy from a ground state and a core-hole run (48 atoms, 16 k-points, spin-polarised): 63 min on 32 vCPUs (AMD EPYC).", "r²SCAN single point (24 atoms, 32 k-points, spin-polarised): 33 s on 4 vCPUs (AMD EPYC).", "r²SCAN ΔSCF core-level binding energy from a ground state and a core-hole run (48 atoms, 16 k-points, spin-polarised): 2.9 min on 16 vCPUs (AMD EPYC).", "Together these used 35 vCPU-hours."]}}